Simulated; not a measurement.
{"formula": "AgScF4", "space_group": "P2_1/c", "property": "phonon spectrum", "method": {"name": "harmonic phonons by finite displacements in r²SCAN", "program": "The DFT code for the forces and phonopy 4.13 for the interpolation, with our own scripts for the force constants and sums", "known_error": "In our tests of r²SCAN on insulators without moments, the highest optical frequency at Γ, without any longitudinal shift, was typically 1.3% from the measured one (91 crystals) and the entropy at 298 K 1.2% (62), with nine in ten within about 6 and 4%, but one soft polar mode was 30% too low."}, "notes": ["The force constants are from frozen waves at 8 distinct wavevectors, on a superlattice that is at least 10 Å across.", "The LO–TO splitting is from Born charges and ε∞ found by perturbation theory with r²SCAN.", "The optical frequencies at Γ are without the shift of the longitudinal modes.", "The sums over the modes are given whether or not the crystal survives to each temperature, and leave out anharmonicity and thermal expansion.", "An instability between the calculated wavevectors could be missed, as could a weak one to a uniform strain.", "The Debye temperature is that of a Debye spectrum with the same mean frequency, and can lie far from the usual one, which rests on the sound waves.", "The dispersion's lines are in the reciprocal axes of the conventional cell, and run from Γ up to the wave that doubles the primitive cell. A point with * is interpolated, which is least sure for the lowest branches, and can make a real mode imaginary. At ζ = 0 the longitudinal modes have their shift for that direction.", "Wavevectors q are in the reciprocal axes of the conventional cell.", "The remaining notes are on the crystal's structure and ground state.", "r²SCAN puts Cu's and Ag's filled d levels too high, so such a compound's gap is typically 1 to 2 eV too narrow, and can close."], "values": {"has_imaginary_modes": false, "highest_frequency_cm-1": 630, "optical_frequencies_at_gamma_cm-1": [23, 26, 56, 64, 82, 92, 94, 109, 132, 146, 151, 162, 166, 174, 183, 196, 203, 226, 258, 269, 273, 275, 287, 390, 400, 404, 422, 422, 434, 481, 489, 495, 558], "highest_longitudinal_frequency_at_gamma_cm-1": 630, "frequencies_at_zone_boundary_cm-1": {"q = (1/2, 1/2, 1/2)": [15, 15, 37, 37, 62, 62, 102, 102, 106, 106, 119, 119, 142, 142, 149, 149, 178, 178, 211, 211, 230, 230, 271, 271, 286, 286, 420, 420, 425, 425, 428, 428, 500, 500, 536, 536], "q = (1/2, 1/2, 0)": [21, 21, 51, 51, 66, 66, 73, 73, 98, 98, 133, 133, 142, 142, 170, 170, 190, 190, 218, 218, 244, 244, 284, 284, 306, 306, 340, 340, 420, 420, 433, 433, 514, 514, 561, 561], "q = (1/2, 0, 0)": [22, 31, 43, 46, 64, 67, 80, 94, 96, 118, 120, 125, 136, 140, 145, 161, 175, 188, 196, 204, 221, 248, 269, 270, 278, 286, 391, 403, 419, 422, 424, 434, 463, 500, 560, 623], "q = (0, 1/2, 1/2)": [22, 22, 53, 53, 69, 69, 95, 95, 103, 103, 123, 123, 145, 145, 156, 156, 167, 167, 224, 224, 234, 234, 254, 254, 277, 277, 419, 419, 426, 426, 427, 427, 508, 508, 537, 537], "q = (0, 0, 1/2)": [22, 22, 48, 48, 73, 73, 78, 78, 115, 115, 117, 117, 152, 152, 185, 185, 191, 191, 221, 221, 236, 236, 276, 276, 317, 317, 323, 323, 432, 432, 437, 437, 498, 498, 572, 572], "q = (1/2, 0, 1/2)": [24, 24, 45, 45, 75, 75, 91, 91, 104, 104, 120, 120, 147, 147, 183, 183, 194, 194, 215, 215, 248, 248, 263, 263, 310, 310, 326, 326, 427, 427, 435, 435, 519, 519, 562, 562], "q = (0, 1/2, 0)": [25, 25, 43, 43, 69, 69, 89, 89, 99, 99, 138, 138, 141, 141, 174, 174, 189, 189, 210, 210, 243, 243, 276, 276, 307, 307, 340, 340, 427, 427, 435, 435, 500, 500, 572, 572]}, "dispersion_cm-1": {"(ζ, 0, 0)": {"ζ = 0": [0, 0, 0, 23, 46, 56, 64, 82, 95, 104, 109, 132, 151, 158, 162, 168, 174, 183, 196, 203, 226, 258, 270, 273, 275, 287, 390, 404, 409, 422, 424, 434, 481, 489, 558, 627], "ζ = 1/4*": [21, 22, 38, 41, 47, 63, 73, 85, 94, 108, 112, 129, 141, 147, 161, 161, 184, 187, 188, 204, 224, 255, 268, 269, 281, 285, 391, 406, 411, 422, 424, 434, 473, 494, 559, 625], "ζ = 1/2": [22, 31, 43, 46, 64, 67, 80, 94, 96, 118, 120, 125, 136, 140, 145, 161, 175, 188, 196, 204, 221, 248, 269, 270, 278, 286, 391, 403, 419, 422, 424, 434, 463, 500, 560, 623]}, "(0, ζ, 0)": {"ζ = 0": [0, 0, 0, 26, 27, 56, 66, 82, 92, 98, 111, 132, 146, 151, 166, 169, 174, 183, 196, 226, 241, 258, 269, 275, 284, 287, 395, 400, 404, 422, 422, 469, 489, 495, 558, 580], "ζ = 1/4*": [24, 24, 31, 52, 57, 66, 70, 78, 95, 107, 114, 133, 137, 150, 173, 180, 182, 186, 189, 225, 244, 252, 264, 281, 283, 296, 366, 382, 413, 426, 429, 454, 497, 497, 563, 578], "ζ = 1/2": [25, 25, 43, 43, 69, 69, 89, 89, 99, 99, 138, 138, 141, 141, 174, 174, 189, 189, 210, 210, 243, 243, 276, 276, 307, 307, 340, 340, 427, 427, 435, 435, 500, 500, 572, 572]}, "(0, 0, ζ)": {"ζ = 0": [0, 0, 0, 23, 28, 59, 64, 82, 95, 96, 109, 132, 151, 158, 162, 174, 178, 183, 196, 203, 253, 258, 273, 275, 287, 293, 390, 401, 404, 422, 434, 477, 481, 489, 558, 576], "ζ = 1/4*": [17, 22, 37, 47, 55, 62, 77, 85, 93, 101, 116, 133, 145, 157, 167, 178, 186, 196, 204, 206, 245, 263, 263, 283, 284, 297, 363, 371, 416, 431, 435, 457, 487, 500, 564, 575], "ζ = 1/2": [22, 22, 48, 48, 73, 73, 78, 78, 115, 115, 117, 117, 152, 152, 185, 185, 191, 191, 221, 221, 236, 236, 276, 276, 317, 317, 323, 323, 432, 432, 437, 437, 498, 498, 572, 572]}}, "density_of_states": {"bin_width_cm-1": 40, "percent_of_modes": [7, 11, 11, 11, 10, 8, 9, 5, 2, 2, 11, 2, 4, 4, 3, 0]}, "mean_frequency_cm-1": 236, "mean_frequency_by_element_cm-1": {"Ag": 73, "Sc": 299, "F": 262}, "debye_temperature_of_the_mean_frequency_K": 453, "widest_gap_cm-1": 0, "zero_point_energy_meV_per_atom": 44.0, "vibrational_free_energy_meV_per_atom": {"50 K": 43, "100 K": 39, "200 K": 20, "298 K": -7, "600 K": -132, "1000 K": -355}, "vibrational_entropy_J_per_K_mol_atoms": {"50 K": 5.1, "100 K": 11.7, "200 K": 22.8, "298 K": 30.9, "600 K": 47.1, "1000 K": 59.5}, "isochoric_heat_capacity_J_per_K_mol_atoms": {"50 K": 6.7, "100 K": 12.6, "200 K": 19.0, "298 K": 21.7, "600 K": 24.0, "1000 K": 24.6}, "isochoric_specific_heat_at_298_K_J_per_g_K": 0.569, "mean_on_site_force_constant_N_per_m": {"Ag": 60, "Sc": 303, "F": 102}, "rms_displacement_along_one_axis_at_298_K_Å": {"Ag": 0.24, "Sc": 0.103, "F": 0.151}, "rms_displacement_along_one_axis_at_0_K_Å": {"Ag": 0.062, "Sc": 0.045, "F": 0.072}, "rms_displacement_by_axis_at_298_K_Å": {"Ag": {"a": 0.28, "b": 0.249, "c": 0.202}, "Sc": {"a": 0.121, "b": 0.095, "c": 0.093}, "F": {"a": 0.153, "b": 0.153, "c": 0.146}}}, "structure": {"cell": {"a": 5.922, "b": 5.215, "c": 5.621, "beta": 99.43}, "sites": [["Ag", "2a", 0, 0, 0], ["Sc", "2d", 0.5, 0, 0.5], ["F", "4e", 0.1905, 0.1427, 0.3977], ["F", "4e", 0.3977, 0.6933, 0.2807]], "relaxed_in": "r²SCAN", "starting_structure": "a calculated one from the Alexandria database"}, "ground_state": {"method": "r²SCAN", "program": "dft", "energy_above_hull_meV_per_atom": 25, "magnetic_order": "none"}, "notes_on_the_results": {"notes": ["The zone's boundary is listed only where a wave doubles the cell. The softest mode there has 96% of its kinetic energy on Ag. Ag moves furthest.", "The spectrum has no gap wider than 6 cm⁻¹."]}, "run_times": {"this_property": ["r²SCAN single point, 25 runs (12 atoms, 128 k-points): 20 to 40 s each on 4 vCPUs (AMD EPYC), summing to 13 min.", "r²SCAN single point, 67 runs (24 atoms): from 13 s to 34 s (both of those: 64 k-points) on 16 vCPUs, summing to 20 min.", "r²SCAN DFPT permittivity and Born charges with their ground state (12 atoms, 90 k-points, further k-points of its own for the field's response): 32 s on 16 vCPUs (AMD EPYC).", "phonopy, phonon spectrum and thermal properties from given force constants (12 atoms): 3 s on 4 vCPUs (AMD EPYC).", "phonopy, phonon density of states from given force constants (12 atoms): 2 s on 4 vCPUs (AMD EPYC).", "phonopy, phonon dispersion from given force constants (12 atoms): 2 s on 4 vCPUs (AMD EPYC).", "Together these used 6.2 vCPU-hours."]}}